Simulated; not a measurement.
{"formula": "K2RuONBr5", "space_group": "Pnma", "property": "electric field gradients and quadrupole couplings", "method": {"name": "r²SCAN+rVV10", "program": "dft", "known_error": "In our tests on 74 crystals, 83 quadrupole couplings of various elements lay typically 10% from the measured ones, and within 25% four times in five, though small ones can be far off."}, "notes": ["The gradients are for atoms at rest. Vzz is the tensor's principal value of largest size. A coupling is the size of eQVzz/h, for the isotope's tabulated quadrupole moment Q (Stone, IAEA, INDC(NDS)-0833, 2021). A site's number counts its element's sites in the structure's order.", "The remaining notes are on the crystal's structure and ground state.", "The gap of a halide in r²SCAN+rVV10 is typically 25 to 35% too narrow, by our tests."], "structure": {"cell": {"a": 13.633, "b": 10.778, "c": 7.199}, "sites": [["K", "8d", 0.1424, 0.0014, 0.1532], ["Ru", "4c", 0.1081, 0.25, 0.6779], ["O", "4c", 0.4587, 0.25, 0.1006], ["N", "4c", 0.0137, 0.25, 0.5193], ["Br", "4c", 0.0018, 0.25, 0.9664], ["Br", "4c", 0.2255, 0.25, 0.4036], ["Br", "4c", 0.2573, 0.25, 0.8861], ["Br", "8d", 0.1114, 0.0152, 0.6862]], "relaxed_in": "r²SCAN+rVV10", "starting_structure": "a calculated one from the Materials Project"}, "values": {"sites": {"K": {"Vzz_1e21_V_per_m2": 0.65, "asymmetry": 0.75, "isotope": "39K", "quadrupole_coupling_size_MHz": 0.945, "highest_NQR_line_MHz": 0.515}, "Ru": {"Vzz_1e21_V_per_m2": 3.55, "asymmetry": 0.08, "isotope": "101Ru", "quadrupole_coupling_size_MHz": 39.5, "highest_NQR_line_MHz": 11.8}, "O": {"Vzz_1e21_V_per_m2": 8.03, "asymmetry": 0.07, "isotope": "17O", "quadrupole_coupling_size_MHz": 4.97, "highest_NQR_line_MHz": 1.49}, "N": {"Vzz_1e21_V_per_m2": -2.85, "asymmetry": 0.07, "isotope": "14N", "quadrupole_coupling_size_MHz": 1.41, "highest_NQR_line_MHz": 1.08}, "Br1": {"Vzz_1e21_V_per_m2": 38.6, "asymmetry": 0.07, "Vzz_axis": "towards a neighbouring Ru", "isotope": "79Br", "quadrupole_coupling_size_MHz": 288, "highest_NQR_line_MHz": 144}, "Br2": {"Vzz_1e21_V_per_m2": 41.4, "asymmetry": 0.07, "Vzz_axis": "towards a neighbouring Ru", "isotope": "79Br", "quadrupole_coupling_size_MHz": 309, "highest_NQR_line_MHz": 155}, "Br3": {"Vzz_1e21_V_per_m2": 28.4, "asymmetry": 0.1, "Vzz_axis": "towards a neighbouring Ru", "isotope": "79Br", "quadrupole_coupling_size_MHz": 212, "highest_NQR_line_MHz": 106}, "Br4": {"Vzz_1e21_V_per_m2": 39.3, "asymmetry": 0.06, "Vzz_axis": "along b (towards a neighbouring Ru)", "isotope": "79Br", "quadrupole_coupling_size_MHz": 293, "highest_NQR_line_MHz": 147}}}, "ground_state": {"method": "r²SCAN+rVV10", "program": "dft", "energy_above_hull_meV_per_atom": 7, "magnetic_order": "none"}, "notes_on_the_results": {"notes": ["By Löwdin's projections, Br1's p orbital along the axis of Vzz holds 1.58 electrons, and the two across it 1.95 each on average; Br2's p orbital along the axis of Vzz holds 1.57 electrons, and the two across it 1.95 each on average; Br4's p orbital along the axis of Vzz holds 1.58 electrons, and the two across it 1.95 each on average. These counts move charge from anions to cations, so they compare only between sites with like neighbours, and to about 0.03 electron. In our tests such counts followed large changes of a gradient, but not always those of about 10%."]}, "run_times": {"this_property": ["r²SCAN+rVV10 single point with electric field gradients (40 atoms, 54 k-points): 36 s on 16 vCPUs (AMD EPYC).", "r²SCAN+rVV10 single point (40 atoms, 54 k-points): 48 s on 16 vCPUs (AMD EPYC).", "Together these used 22 vCPU-minutes."]}}